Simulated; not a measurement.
{"material": "amorphous Si₇₉P₂₁ oxide", "nominal_atomic_percent": {"O": 67.79, "P": 6.76, "Si": 25.44}, "how_its_cells_were_made": "The learned potential PET-MAD-S 1.6 cooled 6 melts of about 99 atoms (starting temperature 4400 to 4500 K) at 96 to 99 K/ps, with its pressure corrected to DFT's, to 45% of their starting temperature, and then to 300 K in a few ps. VASP, in r²SCAN+rVV10 without spin, then relaxed each glass's atoms and volume at 0 K. Springs kept the hot anions from pairing. So fast a quench leaves more disorder than a real glass has, and the composition may really crystallise or unmix.", "cell": "Number 3 of 6. One cell's values scatter about the glass's.", "atoms_in_the_cell": {"O": 67, "P": 6, "Si": 26}, "structure": {"method": "A learned potential's quench, last relaxed in r²SCAN+rVV10 by our DFT code.", "cubic_cell_side_angstrom": 10.966, "positions_angstrom": {"O": [[9.45, 4.83, 3.36], [9.92, 5.43, 0.52], [7.32, 5.43, 7.89], [8.8, 7.75, 4.47], [2.18, 10.57, 1.99], [0.4, 7.35, 4.97], [6.75, 6.91, 2.91], [8.98, 3.44, 5.51], [7.59, 7.98, 7.88], [0.27, 6.58, 2.51], [5.07, 6.2, 8.74], [6.89, 1.22, 2.04], [10.95, 0.58, 1.32], [7.66, 9.76, 5.91], [2.61, 9.96, 4.45], [9.04, 10.0, 2.3], [5.38, 9.39, 9.72], [5.25, 2.7, 0.54], [5.1, 10.84, 0.83], [9.08, 7.75, 1.33], [9.37, 0.78, 5.65], [9.71, 9.71, 10.81], [2.25, 2.06, 1.18], [10.11, 2.62, 0.38], [9.77, 2.2, 7.72], [6.04, 3.96, 9.41], [4.42, 5.84, 2.11], [10.34, 9.07, 6.51], [3.07, 4.77, 8.8], [9.48, 10.6, 8.38], [2.53, 6.4, 3.73], [9.23, 1.46, 3.15], [8.97, 3.93, 9.54], [2.93, 3.87, 2.96], [7.46, 0.99, 7.37], [0.44, 7.47, 0.07], [3.34, 6.1, 6.71], [2.93, 3.6, 5.84], [1.01, 10.96, 7.71], [0.93, 4.35, 7.27], [7.01, 1.0, 4.65], [9.42, 6.57, 6.61], [0.59, 4.41, 9.73], [0.49, 2.43, 5.62], [3.51, 10.86, 8.46], [6.3, 5.44, 0.61], [1.62, 0.41, 10.26], [7.42, 3.32, 3.57], [7.34, 9.44, 0.62], [1.87, 6.78, 9.18], [2.05, 1.41, 3.7], [3.6, 8.1, 8.2], [0.8, 4.79, 4.64], [5.29, 4.3, 7.06], [8.29, 1.56, 9.82], [6.39, 7.57, 5.53], [5.32, 7.99, 0.98], [4.4, 1.66, 2.69], [0.28, 10.65, 3.69], [2.08, 2.31, 8.59], [7.54, 5.38, 4.91], [5.45, 9.52, 7.19], [9.49, 6.34, 9.13], [4.63, 5.08, 4.62], [2.41, 8.91, 10.5], [0.38, 8.7, 8.88], [7.68, 3.28, 0.51]], "P": [[8.85, 9.26, 0.92], [8.87, 2.79, 10.62], [5.9, 5.01, 8.29], [1.86, 10.8, 3.54], [1.37, 8.06, 9.93], [8.45, 4.28, 4.28]], "Si": [[10.1, 5.05, 9.94], [4.38, 9.47, 8.43], [6.71, 8.7, 6.67], [3.62, 5.29, 3.36], [6.24, 3.9, 0.09], [7.38, 6.94, 4.4], [4.02, 4.79, 6.08], [3.31, 6.45, 8.34], [2.1, 0.67, 8.73], [9.98, 7.75, 5.63], [5.39, 1.33, 1.47], [1.31, 3.81, 5.8], [9.95, 2.23, 6.1], [5.73, 9.42, 0.3], [5.75, 6.59, 1.66], [7.81, 0.37, 5.9], [0.94, 6.25, 3.94], [7.64, 1.71, 3.35], [1.7, 3.92, 8.65], [2.92, 2.31, 2.63], [8.78, 1.07, 8.34], [10.42, 6.8, 1.17], [10.13, 0.23, 2.62], [10.81, 9.84, 7.86], [8.48, 6.63, 7.91], [1.5, 0.65, 0.85]]}}, "density": {"method": "The volume that VASP's r²SCAN+rVV10 gave after the learned potential's quench.", "known_error": "It was 4% from the measured density (root mean square) in 45 oxide glasses and dense films.", "g_per_cm3": 2.5}, "thermal_conductivity": {"method": "Calculated by the harmonic theory of Allen and Feldman, in r²SCAN+rVV10 without spin, by our plane-wave PAW DFT code. That relaxed the cell's atoms again at its volume, to 0.003 eV/Å, and found its force constants by perturbation theory, at 500 eV and Γ. They were interpolated to 4×4×4 wavevectors, with the long-ranged forces of the Born charges. A mode's diffusivity sums its couplings to the others by the heat flux, and we gave that sum's delta function a Gaussian's standard deviation of 1.6 meV, which is four spacings of the lower half of the modes. The modes have Bose–Einstein statistics, and the structure is frozen at every temperature. Anharmonicity, the long free paths of sound waves, any electrons' heat and a film's interfaces are left out.", "known_error": "It usually reads low, and it failed its check on films. For about 55 bulk oxide glasses at room temperature, it gave a median 0.8 of the measured value, and 0.65 to 1.1 for eight in ten. About a quarter of those were measured as diffusivities, which we multiplied by our own heat capacities. For 19 oxide and nitride films the median was 0.8 too, but that range was 0.5 to 1.6, and it predicted the changes between one laboratory's films no better than assuming none. In–Zn and In–Ga–Zn oxides read 0.45 to 0.75, and no oxide of Hf or Zr could be checked. Other temperatures are nearly unchecked, and the cold values can be much lower still, as Si₃N₄'s was at 100 K.", "at_300_k_w_per_m_k": 0.95, "along_x_y_and_z_at_300_k_w_per_m_k": [0.873, 1.06, 0.92], "by_temperature_w_per_m_k": {"100 K": 0.451, "150 K": 0.641, "200 K": 0.776, "250 K": 0.875, "300 K": 0.95, "400 K": 1.05, "500 K": 1.12, "600 K": 1.16}}, "dielectric_response": {"method": "Perturbation theory in r²SCAN+rVV10 by our DFT code, on a shifted 2×2×2 mesh, with the ions' part from the harmonic modes at Γ. One soft mode can dominate that part in a cell.", "known_error": "These weren't themselves checked against measurements. In 356 oxide cells both constants were a median 2% above those of a method in VASP, whose static constant erred by about 25% against measured oxides. That one was 1.6 to 1.8 times too high for five of nine films with much La or Zr, and only 0.4 to 0.6 of the four highest measured constants, those of Nb₂O₅, SrTa₂O₆, LaLuO₃ and a bismuth borate.", "electronic_dielectric_constant": 2.31, "static_dielectric_constant": 4.41, "mean_born_charges_e": {"O": -1.59, "P": 3.42, "Si": 3.32}}, "run_times": ["r²SCAN+rVV10 relaxation, perturbation theory with a field and Allen–Feldman sums in our DFT code (99 atoms): 491 s on 16 vCPUs (AMD EPYC)."]}